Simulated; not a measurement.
{"formula": "SmS", "space_group": "Fm-3m", "property": "relaxed structure and ground state", "method": {"name": "r²SCAN+rVV10", "program": "dft", "in_general": "The crystal is relaxed with density functional theory in a plane-wave PAW code, using r²SCAN+rVV10, with spin. That is r²SCAN, a meta-GGA functional, with the nonlocal rVV10 term for dispersion forces. DFT starts from a learned potential's guess (PET-MAD or PET-OMat) where that lies near the starting structure, and from the starting structure too where the guess goes far. A few collinear magnetic orders are tried wherever a moment survives, and the relaxation keeps the starting symmetry unless such an order lowers it. All this is at 0 K, for perfectly ordered crystals, without zero-point energy, spin–orbit coupling or a Hubbard U.", "caveats": ["The formation energy may be measured from another state of elemental Sm than the real one, which is trivalent (Temmerman et al., arXiv:cond-mat/0610263). With 4f in the valence, our tests mostly made that metal partly or wholly divalent.", "Sm's 4f electrons are in the valence, without spin–orbit coupling or multiplets, so its moment is a spin moment alone. The real Sm²⁺ ion has no moment in its ground state, since its orbital moment cancels its spin. So the magnetic order here isn't real, though in our tests with r²SCAN+U it moved the gap by 0.5 eV.", "The ground state's runs didn't search the filling of the open d or f shell, so a state of lower energy, perhaps with a gap, may have been missed.", "Its ground states have the 4f electrons of Sm in the valence, without multiplets, so a moment is a spin moment alone. The real Sm²⁺ ion has no moment in its ground state, since its orbital moment cancels its spin. So the magnetic order here isn't real, though in our tests with r²SCAN+U it moved the gap by 0.5 eV."]}, "notes": ["Sm's 4f electrons are in the valence, without spin–orbit coupling or multiplets, so its moment is a spin moment alone. The real Sm²⁺ ion has no moment in its ground state, since its orbital moment cancels its spin. So the magnetic order here isn't real, though in our tests with r²SCAN+U it moved the gap by 0.5 eV.", "The formation energy may be measured from another state of elemental Sm than the real one, which is trivalent (Temmerman et al., arXiv:cond-mat/0610263). With 4f in the valence, our tests mostly made that metal partly or wholly divalent."], "structure": {"cell": {"a": 5.804}, "sites": [["Sm", "4a", 0, 0, 0], ["S", "4b", 0.5, 0.5, 0.5]], "relaxed_in": "r²SCAN+rVV10", "starting_structure": "a measured one from the Crystallography Open Database", "before_relaxation": {"space_group": "Fm-3m", "cell": {"a": 5.97}, "sites": [["Sm", "4a", 0, 0, 0], ["S", "4b", 0.5, 0.5, 0.5]]}}, "values": {"volume_Å3_per_atom": 24.44, "density_g_per_cm3": 6.2, "formation_energy_eV_per_atom": -2.495, "band_gap_eV": 0.0, "magnetic_order": "ferromagnetic", "net_spin_moment_μB_per_formula_unit": 5.89, "largest_atomic_spin_moment_μB": 5.66}, "measured": ["Measured at an unlisted temperature: a = 5.970 Å (Wyckoff, Crystal Structures, volume 1, 1963; COD 9008719). The relaxed volume is 8.1% smaller."], "notes_on_the_results": {"notes": ["Relaxed SmS: space group Fm-3m, 2 atoms in the primitive cell, 24.44 Å³ per atom, 6.20 g/cm³", "Neighbours: Sm has 6 S at 2.90 Å [SmS₆ octahedron]. S has 6 Sm at 2.90 Å.", "DFT ends in this structure both from the starting structure and from a learned potential's guess.", "Formation energy: −2.495 eV per atom, from rhombohedral Sm (space group R-3m, ferromagnetic in r²SCAN+rVV10) and orthorhombic S₈ (space group Fddd).", "Magnetism: ferromagnetic, with a net moment of 5.89 μB per formula unit (μ₀M = 1.404 T). The pairs that S bridges at over 140° are Sm–S–Sm at 5.80 Å (180°). The moments within atomic spheres, whose radii are about 0.4 of each atom's shortest bond and so grow with it, are Sm 5.66, S −0.06 μB.", "This is the lowest state found from 14 collinear starts. On the structure relaxed from parallel spins, rougher runs with fewer k-points give the states these energies in meV per Sm, by the share of Sm–Sm pairs that are opposed: parallel, 0; 1/4 at 4.10 Å and half at 5.80 Å, +10.3; half at 4.10 Å and 2/3 at 5.80 Å, +30; half at 4.10 Å and all at 5.80 Å, +36. With each relaxed and with the full k-points, the best other state lies 9.4 meV per Sm higher. The best other state turns over less often than the simplest orders do, as with two layers up and two down, or unevenly, as with one spin in four. The lowest of those simplest orders lies at +37 meV per Sm with the full k-points. The list leaves out further states, from +57 up.", "Band gap (r²SCAN+rVV10): none, so it is a metal. The density of states at the Fermi level, averaged over about 0.1 eV, is 0.92 per eV per atom. Its spin polarisation is 83%, in favour of the majority spin."]}, "run_times": {"this_calculation": ["The learned potential PET-OMat, first guess at the structure, which DFT may not use (2 atoms): 8 s on 4 vCPUs (AMD EPYC).", "r²SCAN+rVV10 single point, 15 runs (spin-polarised): from 7 s (2 atoms, 6×6×6 k-mesh, light settings) to 2.2 min (4 atoms, 500 k-points, light settings) on 4 vCPUs (Intel Xeon), summing to 8.2 min.", "r²SCAN+rVV10 single point, 4 runs (8 atoms, spin-polarised): from 39 s to 91 s (both of those: 432 k-points, light settings) on 16 vCPUs (Intel Xeon), summing to 4.4 min.", "r²SCAN+rVV10 relaxation, 2 runs (2 atoms, spin-polarised): 24 s (9×9×9 k-mesh, 5 steps) and 50 s (13×13×13 k-mesh, 8 steps) on 4 vCPUs (Intel Xeon).", "r²SCAN+rVV10 relaxation, 3 runs (spin-polarised): from 68 s (2 atoms, 16×16×16 k-mesh, 4 steps) to 3.1 min (8 atoms, 1,024 k-points, 4 steps) on 16 vCPUs (Intel Xeon), summing to 6.5 min.", "r²SCAN+rVV10 single point with band energies (2 atoms, 16×16×16 k-mesh, bands at 145 k-points, spin-polarised): 54 s on 4 vCPUs (Intel Xeon).", "Together these used 3.6 vCPU-hours."]}}